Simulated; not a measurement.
{"formula": "Ti4GeAsN2", "space_group": "P-6m2", "property": "optical response and colour of a metal", "method": {"name": "r²SCAN", "program": "dft", "known_error": "In our tests on 21 metals, its reflectance near 633 nm missed the measured one by 4 percentage points in the median, but by 19 to 28 in copper, TiN and AuAl₂, and in an earlier test by 38 in VN."}, "notes": ["The spectrum is that of independent particles, without local fields or spin–orbit coupling. The free electrons' damping isn't calculated, but taken as 0.1 eV. The transitions between bands are smeared by 0.1 eV, and their lifetimes, which would smooth peaks and dips, are left out.", "A reflectance is a flat surface's at normal incidence, and the colour is that of its mirror reflection in daylight. They and ε are means over polarisations. The film is free-standing and has that mean ε, and the sunlight is AM1.5G. The sphere is far smaller than the wavelength, and a value for a range is a mean over photon energy.", "The lowest plasmon is taken as the first energy at which ε₁ rises through zero with an ε₂ under 2, or under 5 if that zero is sharp. The strongest peak of energy loss can lie far higher. Over 8 eV ε₁ often grazes zero, so the plasmon can be many eV wide, and another zero could have counted. Its energy hasn't been tested against measurement."], "structure": {"cell": {"a": 3.12, "c": 12.174}, "sites": [["Ti", "2g", 0, 0, 0.3478], ["Ti", "2h", "1/3", "2/3", 0.1667], ["Ge", "1a", 0, 0, 0], ["As", "1d", "1/3", "2/3", 0.5], ["N", "2i", "2/3", "1/3", 0.2565]], "relaxed_in": "r²SCAN", "starting_structure": "a calculated one from the Open Quantum Materials Database"}, "values": {"unscreened_plasma_energy_of_free_electrons_eV": 4.13, "least_unscreened_plasma_energy_over_polarisations_eV": 2.76, "polarisation_of_plasmon_and_onset": "across c", "lowest_plasmon_eV": 16.46, "interband_onset_eV": null, "reflectance_percent": {"450 nm": 53, "550 nm": 54, "633 nm": 56, "650 nm": 55}, "permittivity_at_633_nm": {"ε1": 0.97, "ε2": 24}, "interband_ε2": {"0.5 eV": 66, "0.75 eV": 46, "1 eV": 39, "1.25 eV": 30, "1.5 eV": 24, "2 eV": 24, "3 eV": 14, "5 eV": 8.9}, "colour_CIELAB": {"L*": 79, "a*": 1, "b*": 2, "C*": 2}, "sunlight_absorbed_by_an_opaque_piece_percent": 41, "daylight_through_a_10_nm_film_percent": 22, "width_of_hyperbolic_range_eV": 0.0, "absorption_of_a_small_sphere_in_water_um2_per_um3": {"400 to 700 nm": 15, "700 to 1350 nm": 5.3}, "mean_interband_ε2_from_800_to_2500_nm": 39}, "ground_state": {"method": "r²SCAN", "program": "dft", "energy_above_hull_meV_per_atom": 61, "magnetic_order": "none"}, "notes_on_the_results": {"notes": ["The free electrons' plasma energy is 4.13 eV (4.7 across c and 2.8 along c). The plasmon is given for light polarised across c, where the crystal conducts best. That polarisation's ε₁ first rises through zero at 1.68 eV, but with an ε₂ of 19 that is too damped to count as a plasmon. The lowest zero that is sharp, or has little loss, is the plasmon at 16.46 eV.", "Up to 8 eV, the mean ε₂ of the transitions between bands has a local peak of 8.5 at 7.4 eV. For light polarised across c, the ε₂ of the transitions between bands is already over 1 at 0.3 eV, the lowest energy that is looked at, so no onset is given. A clear window, in which it stays under 1 just above the plasmon, is looked for only where the plasmon lies under 5 eV.", "At 633 nm, by axis, ε is 2.3 + 22i across c and −1.7 + 29i along c. Depending on the polarisation, it reflects 53% across c and 61% along c, a contrast of 7 points by the unrounded values.", "The absorption of a small sphere of it in water has no strong, clear peak between 0.5 and 5 eV, but rises to 48 μm² per μm³ by 5 eV. The sphere's plasmon needs ε₁ near −3.5 and a small ε₂.", "From 4.66 eV to 5.99 eV, ε₁ is negative for one polarisation and positive for another, and that is the widest of several such stretches. But to count as hyperbolic it has to be larger in size than ε₂ in both, and no such range is 0.05 eV wide. Within that stretch it comes nearest at 5.68 eV, where ε is −1.5 + 7.8i across c and 2.0 + 10i along c."]}, "run_times": {"this_property": ["r²SCAN single point with independent-particle optics (8 atoms, 784 k-points, 98 bands, k·p interpolation between the k-points): 80 s on 4 vCPUs (AMD EPYC)."]}}